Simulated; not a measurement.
{"formula": "Co2Ni3Ir", "space_group": "Cmmm", "property": "Bader charges", "method": {"name": "r²SCAN, with Bader's analysis of the density", "program": "our DFT code", "known_error": "In our tests on over 100 crystals, our DFT code's and VASP's mean charges of an element differed by 0.01 e in the median, and by about 0.3 e at most, in perchlorates, where our DFT code's match a calculation with all the electrons."}, "notes": ["Sites are numbered by element in the order of the structure's list, and are given only where an element's atoms differ by 0.05 e or more.", "A Bader charge is not an oxidation state: in a salt it's usually smaller, and in an alloy it also counts how the atoms share the space.", "Our own script averages the atoms' charges, and gives any maximum of the density on a bond between two like atoms of a non-metal or metalloid to those atoms.", "Electrons between the atoms, as in an electride, count as an atom's unless the density has a maximum there.", "The values leave out spin–orbit coupling.", "The remaining notes are on the crystal's structure and ground state.", "r²SCAN puts the magnetic metals Cr, Fe and Co too low in energy beside many of their compounds, so one that has been made can seem unstable, most of all where that element is among its competing phases.", "The magnetic orders were compared without spin–orbit coupling, which is strong on Ir, and can change which is lowest.", "r²SCAN can give a metal moments that are too large, or that the real one lacks, and can choose the wrong order."], "structure": {"cell": {"a": 3.577, "b": 10.409, "c": 3.678}, "sites": [["Co", "4i", 0, 0.3299, 0], ["Ni", "2c", 0.5, 0, 0.5], ["Ni", "4j", 0, 0.1695, 0.5], ["Ir", "2a", 0, 0, 0]], "relaxed_in": "r²SCAN", "starting_structure": "a calculated one from the Alexandria database"}, "values": {"mean_charges_e": {"Co": 0.28, "Ni": 0.02, "Ir": -0.64}, "charges_of_unlike_sites_e": {"Ni1": 0.1, "Ni2": -0.01}, "mean_basin_volumes_Å3": {"Co": 10.3, "Ni": 10.5, "Ir": 16.3}}, "ground_state": {"method": "r²SCAN", "program": "our DFT code", "energy_above_hull_meV_per_atom": 15, "magnetic_order": "ferromagnetic"}, "run_times": {"this_property": ["Our DFT code, r²SCAN single point with Bader charges (6 atoms, 1,344 k-points, spin-polarised): 3.4 min on 4 vCPUs (Intel Xeon)."]}}